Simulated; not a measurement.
{"formula": "KNaS", "space_group": "Pnma", "property": "point defect", "of": {"defect": "Sr on K's site"}, "method": {"name": "r²SCAN supercell at one k-point, searched from several starting structures in PBEsol, corrected for its size, and set against HSE06's band edges", "program": "VASP 6.6.1, with our DFT code for the band edges and the permittivity, and pydefect 0.10.1 for the correction"}, "notes": ["Charges from +1 to −1 were calculated, in a supercell of 48 atoms whose images lie 11.4 Å apart. There, at one mean-value k-point, away from Γ, VASP relaxed ten defect structures with PBEsol, and then, with r²SCAN, the best at each charge that the defect held. A relaxation stops, often at its first step in the second functional, once it is predicted to gain under 4 meV more in the first or 8 meV in the second, and that gain is counted. One that runs out of steps may have up to 50 meV left. The size correction (after Kumagai and Oba) uses a static permittivity of 7.4 to 8.1 by axis.", "Aligned by the mean electrostatic potential, HSE06's valence-band top lies 0.43 eV below r²SCAN's, and its conduction-band bottom 0.04 eV below r²SCAN's, whose gap is 3.23 eV with the supercell's settings. Unless it is said below, a deep level stays put while those edges move, so its depth changes by that edge's shift.", "The remaining notes are on the crystal's structure and ground state.", "The gap in r²SCAN is typically 20 to 30% too narrow, by our tests."], "caution": "Some of these results are doubtful; see the notes after them.", "values": {"host_band_gap_eV": 3.62, "stable_charges": [1, 0], "further_charges_may_be_stable": true, "transition_levels": [{"charges": "+1/0", "above_valence_band_eV": 3.54, "below_conduction_band_eV": 0.07, "kind": "shallow donor"}], "formation_energy_with_fermi_level_at_valence_band_top_eV": {"+1": -2.22, "0": 1.32}, "formation_energy_with_fermi_level_in_mid_gap_eV": -0.42, "growth_for_these_energies": {"favours_the_defect": "most", "chemical_potentials_from_elements_at_0_K_eV": {"Sr": -1.05, "K": -0.01}, "in_equilibrium_with": ["elemental Na", "solid SrS from the Materials Project"]}}, "structure": {"cell": {"a": 7.783, "b": 4.632, "c": 8.297}, "sites": [["K", "4c", 0.0121, 0.25, 0.1845], ["Na", "4c", 0.146, 0.25, 0.5757], ["S", "4c", 0.282, 0.25, 0.8953]], "relaxed_in": "r²SCAN", "starting_structure": "a calculated one from the Materials Project"}, "ground_state": {"method": "r²SCAN", "program": "our DFT code", "energy_above_hull_meV_per_atom": 0, "magnetic_order": "none"}, "notes_on_the_results": {"notes": ["The level (+1/0) is shallow: no deeper state of its electron was found by a search that began in PBEsol, and a hydrogen-like model with a calculated band mass of 0.32 free-electron masses binds it by roughly 0.073 eV.", "At a charge of +1, it has 5 S at 2.99 to 3.13 Å, 6 Na at 3.36 to 3.71 Å and 2 K at 3.97 Å, where K had 5 S at 3.19 to 3.32 Å, 6 Na at 3.29 to 3.64 Å and 2 K at 3.84 Å.", "At a charge of −1 the extra electrons spread widely from each of the search's usual starting structures that settled in PBEsol, whose conduction band lies too low. So four distorted starting structures were relaxed again at a k-point where that band lies 0.77 eV higher. None gave a settled structure with those electrons localised in the gap. A DX centre isn't ruled out.", "With the Fermi level less than 2.22 eV above the valence-band top its energy is below zero, so it would form until it had pushed the Fermi level back.", "Only the nearest neighbours are listed, so longer bonds may be left out. HSE06 often makes so wide a gap too narrow, by a few tenths of an eV or, in the widest, by over 2 eV, so levels may lie further from one edge or both than is given, and one just inside the true gap may be missed. The edges' error also passes into the formation energies of charged states, and of those with a shallow or localised carrier."], "on_the_method": {"known_error": "Twenty donors' levels were 0.15 eV from measured ones on average, but the seven deeper than 0.1 eV were 0.4 off and the worst 1.4; formation energies were 0.5 eV off for Schottky and Frenkel pairs, nearly all in halides, and a like calculation of neutral oxygen vacancies was 0.8 eV off."}}, "run_times": {"this_property": ["Our DFT code, r²SCAN single point (12 atoms, 45 k-points): 6 s on 4 vCPUs (Intel Xeon Platinum 8488C).", "Our DFT code, HSE06 single point (12 atoms, 16 k-points): 25 s on 16 vCPUs (Intel Xeon).", "Our DFT code, r²SCAN single point with band energies (12 atoms, 72 k-points, bands at 4 k-points): 12 s on 4 vCPUs (Intel Xeon).", "Our DFT code, r²SCAN DFPT Γ-point phonons, permittivity and Born charges with their ground state (12 atoms, 45 k-points, further k-points of its own for the field's response): 42 s on 4 vCPUs (AMD EPYC 9R45).", "pydefect, finite-size charge corrections, 9 runs: 2 to 3 s each on 4 vCPUs, summing to 23 s.", "Its runs, timed or not, include those on the perfect crystal, and any on an element, but not those behind its hull of competing phases."]}}